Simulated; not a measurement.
{"formula": "Sr2MnUS5", "space_group": "Cmc2_1", "property": "magnetic ground state among collinear orders", "method": {"name": "r²SCAN", "program": "dft", "known_error": "On compounds of Ce, Yb and the actinides in our tests, it told rightly whether a magnet has a net moment or is an antiferromagnet in 29 of 41, and gave moments to 30 of 43 that have no magnetic order. Its competing phases and elements may have used any of our builds. Put on one zero, their energies agreed within 0.13 meV per atom in nine of ten, but about one magnetic run in fifty ended in another state."}, "notes": ["The moments are spins alone, and a site's is that within a sphere whose radius is about 0.4 of its atom's shortest bond.", "A label such as S1 counts that element's sites, in the structure's order.", "The values with spin–orbit coupling rest on a further run, with no atom moved and the spins started along c. All the others leave it out. A small change in an actinide's spin doesn't show that the coupling matters little.", "A partly filled 5f shell has several states in r²SCAN, and a calculation can end in one that is up to 0.1 eV per atom above the lowest, with another gap and another ranking of the magnetic orders.", "The moments on uranium are the spins alone, without the orbital moment, which opposes the spin and is usually as large or larger. The real moments on uranium, and their order, may be quite different, or they may vanish.", "r²SCAN puts the filled 5f levels of uranium too high and the empty ones too low, so the real gap may be much wider than r²SCAN's.", "With spin–orbit coupling a gap in r²SCAN is usually too narrow, so it needn't be nearer the real one than the gap without."], "caution": "Some of these results are doubtful; see the notes after them.", "values": {"magnetic_order": "antiferromagnetic", "kind_of_order_is_decided_in_this_method": true, "net_moment_μB_per_formula_unit": 0.0, "site_moments_μB": {"Mn": [4.04, -4.04], "U": [1.88, -1.88], "S1": [0.04, -0.04], "S5": [0.03, -0.03]}, "with_spin_orbit": {"sizes_of_spin_moments_μB": {"Mn": 4.04, "U": 1.73}}, "without_it_on_the_same_k_points": {"sizes_of_spin_moments_μB": {"Mn": 4.04, "U": 1.88}}, "list_of_orders": [{"order": "the ground state's order (spins opposed in half of the Mn–U pairs at 3.55 Å, none at 5.94 Å and none of the Mn–Mn pairs at 6.51 Å)", "energy_meV_per_magnetic_atom": -8.2}, {"order": "spins opposed in half of the Mn–U pairs at 3.55 Å, none at 5.94 Å and all of the Mn–Mn pairs at 6.51 Å", "energy_meV_per_magnetic_atom": -7.9}, {"order": "spins opposed in half of the Mn–U pairs at 3.55 Å, all at 5.94 Å and none of the Mn–Mn pairs at 6.51 Å", "energy_meV_per_magnetic_atom": -1.6}, {"order": "parallel spins", "energy_meV_per_magnetic_atom": 0}, {"order": "spins opposed in all of the Mn–U pairs at 3.55 Å, none at 5.94 Å and all of the Mn–Mn pairs at 6.51 Å", "energy_meV_per_magnetic_atom": 5.5}, {"order": "Mn opposed to U (spins opposed in all of the Mn–U pairs at 3.55 Å, all at 5.94 Å and none of the Mn–Mn pairs at 6.51 Å)", "energy_meV_per_magnetic_atom": 15.4}]}, "structure": {"cell": {"a": 4.094, "b": 17.14, "c": 12.549}, "sites": [["Sr", "4a", 0, 0.1038, 0], ["Sr", "4a", 0, 0.1248, 0.3642], ["Mn", "4a", 0, 0.4497, 0.2398], ["U", "4a", 0, 0.2084, 0.6608], ["S", "4a", 0, 0.0521, 0.64], ["S", "4a", 0, 0.2859, 0.0156], ["S", "4a", 0, 0.3099, 0.3055], ["S", "4a", 0, 0.362, 0.6781], ["S", "4a", 0, 0.4962, 0.9096]], "relaxed_in": "r²SCAN", "starting_structure": "a calculated one from the Alexandria database"}, "ground_state": {"method": "r²SCAN", "program": "dft", "energy_above_hull_meV_per_atom": 25}, "notes_on_the_results": {"notes": ["By their coarse meshes of k-points, the list's energies can be several meV off.", "Spins are opposed in half of the Mn–U pairs at 3.54 Å and in all of the Mn–Mn pairs at 4.09 Å. The spins form (110) layers 1.2 to 1.7 Å apart, three up and three down.", "This is the lowest state found from 14 collinear starts. The list's distances and energies, per Mn or U atom, are from rougher runs with fewer k-points, on the structure relaxed from parallel spins. With the two compared states relaxed and with the full k-points, this state lies 9.4 meV per Mn or U atom below parallel spins. The list leaves out further states, from −0.6 up.", "In its magnetic order, a distortion shifts atoms by up to 0.03 Å, which is averaged out in the structure that is given. Before that averaging, U has 6 S at 2.64 to 2.77 Å.", "The ground state's band edges weren't searched for again with spin–orbit coupling, so its gap with that may be too wide."]}}